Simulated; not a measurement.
{"formula": "TaSbO4", "space_group": "Cmc2_1", "property": "effective masses", "method": {"name": "r²SCAN without spin–orbit coupling or phonons, as the bare bands' conductivity masses, averaged over each edge's carriers at 300 K", "program": "The DFT code and BoltzTraP2 26.3.1", "known_error": "In our tests against HSE06 with spin–orbit coupling, r²SCAN's mean masses were 8% off for the electrons of 12 semiconductors and 13% off for the holes of nine, which were mostly too light."}, "notes": ["A carrier's mass is the harmonic mean over directions.", "The distance to the next band is the least at one k-point, among the states within 0.1 eV of the edge.", "Spin–orbit coupling on its heavy atoms can change the masses markedly.", "Coordinates of k are in the reciprocal axes of the conventional cell.", "The remaining notes are on the crystal's structure and ground state.", "In a wide-gap oxide of Ti, V, Nb, Ta, Mo or W, the gap in r²SCAN is typically 0 to 15% below the measured edge of absorption, by our tests."], "structure": {"cell": {"a": 3.924, "b": 14.711, "c": 5.749}, "sites": [["Ta", "4a", 0, 0.0899, 0], ["Sb", "4a", 0, 0.3279, 0.0762], ["O", "4a", 0, 0.0134, 0.2586], ["O", "4a", 0, 0.1742, 0.7122], ["O", "4a", 0, 0.1999, 0.1833], ["O", "4a", 0, 0.3984, 0.4231]], "relaxed_in": "r²SCAN", "starting_structure": "a calculated one from the Alexandria database"}, "values": {"electron_mass_mₑ": 1.6, "electron_masses_by_direction_mₑ": {"along a": 0.86, "along c": 1.8, "along b": 5.4}, "electron_density_of_states_mass_mₑ": 1.8, "effective_density_of_conduction_states_at_300_K_per_cm3": 5.9e+19, "conduction_bottom_at": "Γ", "distance_to_the_next_conduction_band_eV": 0.14, "hole_mass_mₑ": 1.9, "hole_masses_by_direction_mₑ": {"along c": 0.9, "along a": 3.3, "along b": 7.5}, "hole_density_of_states_mass_mₑ": 5.4, "effective_density_of_valence_states_at_300_K_per_cm3": 3.1e+20, "valence_top_at": "near k = (0.02, 0, 0.39)", "distance_to_the_next_valence_band_eV": 0.0}, "ground_state": {"method": "r²SCAN", "program": "dft", "energy_above_hull_meV_per_atom": 57, "magnetic_order": "none"}, "notes_on_the_results": {"notes": ["The remaining notes are on the crystal's structure and ground state.", "The crystal lies 57 meV per atom above another structure of this formula, one from the Materials Project in space group Pnna."]}, "run_times": {"this_property": ["r²SCAN single point with band energies, 2 runs (12 atoms, 48 k-points): 10 s (bands at 1 k-point) and 22 s (bands at 80 k-points) on 4 vCPUs (Intel Xeon).", "r²SCAN single point with band energies, 5 runs (12 atoms, 48 k-points): from 12 s (bands at 205 k-points) to 20 s (bands at 320 k-points) on 16 vCPUs (Intel Xeon), summing to 86 s.", "BoltzTraP2, band interpolation and Boltzmann transport (12 atoms, 4 bands, 784 irreducible k-points): 32 s on 4 vCPUs (AMD EPYC).", "Together these used 27 vCPU-minutes."]}}